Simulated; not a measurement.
{"formula": "Ba2CuGa3Sn4", "space_group": "P-4m2", "property": "plasma frequency and Fermi velocity", "method": {"name": "r²SCAN", "program": "The DFT code and BoltzTraP2 26.3.1", "known_error": "In our tests on 28 metals, its plasma frequencies missed the measured ones by 13% in the median and were mostly too high, most of all in the magnets Fe and FeSn, at 1.7 and 2.6 times the measured."}, "notes": ["BoltzTraP2 interpolated the bands from 196 irreducible k-points. The sums over the Fermi surface are at 300 K, without spin–orbit coupling. The plasma frequency is Drude's, unscreened. All electrons are taken to have one mean free path λ, which isn't calculated. Correlations that make electrons heavier are left out.", "The remaining notes are on the crystal's structure and ground state.", "r²SCAN puts grey tin, the reference for Sn, about 0.1 eV per atom too far below white tin, the metal (against the real difference in Mehl et al., arXiv:2010.07168). So a metal's formation energy can be about 0.1 eV too high for each Sn atom, as our fit to measured intermetallics also finds, with a wide scatter. That changes its energy above the hull only where elemental Sn is a competing phase."], "structure": {"cell": {"a": 4.936, "c": 10.778}, "sites": [["Ba", "2g", 0, 0.5, 0.2356], ["Cu", "1a", 0, 0, 0], ["Ga", "1b", 0.5, 0.5, 0], ["Ga", "2g", 0, 0.5, 0.6298], ["Sn", "1c", 0.5, 0.5, 0.5], ["Sn", "1d", 0, 0, 0.5], ["Sn", "2g", 0, 0.5, 0.8814]], "relaxed_in": "r²SCAN", "starting_structure": "a calculated one from the Alexandria database"}, "values": {"plasma_frequency_eV": 4.58, "rms_fermi_velocity_1e5_m_per_s": 8.28, "resistivity_times_mean_free_path_1e-16_ohm_m2": 22.7, "lowest_plasma_frequency_eV": 1.36, "highest_plasma_frequency_eV": 5.52, "resistivity_times_mean_free_path_along_best_axis_1e-16_ohm_m2": 16.1, "resistivity_times_mean_free_path_along_worst_axis_1e-16_ohm_m2": 129}, "ground_state": {"method": "r²SCAN", "program": "dft", "energy_above_hull_meV_per_atom": 61, "magnetic_order": "none"}, "notes_on_the_results": {"notes": ["The plasma frequency is 5.52 eV in the ab plane and 1.36 along c, with a root mean square of 4.58. On their own k-mesh, these sums have 0.31 states per eV and atom at the Fermi level.", "The resistivity times λ is 16.1 × 10⁻¹⁶ Ω m² in the ab plane and 129 along c, with a harmonic mean of 22.7."]}, "run_times": {"this_property": ["r²SCAN single point with band energies (10 atoms, 192 k-points, bands at 40 k-points): 28 s on 4 vCPUs (AMD EPYC).", "r²SCAN single point with band energies, 4 runs (10 atoms, 192 k-points): from 13 s (bands at 90 k-points) to 40 s (bands at 320 k-points) on 16 vCPUs (AMD EPYC), summing to 1.8 min.", "BoltzTraP2, band interpolation and Boltzmann transport, 3 runs (10 atoms, 6 bands): from 6 s (40 irreducible k-points) to 9 s (90 irreducible k-points) on 4 vCPUs (AMD EPYC), summing to 23 s.", "Together these used 32 vCPU-minutes."]}}